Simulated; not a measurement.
{"formula": "RhSe", "space_group": "R3m", "property": "orbital make-up of the electronic states", "method": {"name": "r²SCAN, with Löwdin's projections of the states", "program": "our DFT code", "known_error": "In our tests on 61 crystals, our DFT code and VASP agreed within 0.05 eV on a centre and 1 point on a share nine times in ten, but another choice of orbitals often changes a share by 10 to 60% of itself, and typically moves a centre by 0.1 eV, or by 0.3 for an early metal's d and 0.7 for a metal's p."}, "notes": ["Our DFT code projects the states on free atoms' orbitals, made orthogonal by Löwdin's method, and our own script averages over energy, so counts and shares are approximate.", "A shell's centre is the mean energy of the middle 80% of its filled states, over all its element's atoms, and its marks are the means around their 10% and 90% points. Its count includes its share of the bonds, so a formally empty shell has one too.", "Energies are from the Fermi level, and states are counted down to −12 eV, or −17 for Se 4p. A shell may have gaps between its marks, so its centre is a mean and needn't be a level. Weight in a distant band can pull a mark far out, and the centre too.", "Densities of states are of both spins, and are converged to about 5%, except beside narrow peaks and in dips. Those at the Fermi level are averaged over about 0.1 eV, so beside a steep edge they take in its tail.", "The rest of the states lies in shells that aren't named, such as most elements' outer s, or in no orbital, as between the atoms. Most metals' empty p shells aren't projected on, so their neighbours' counts and shares take in part of that weight.", "These states are calculated without spin–orbit coupling, which would split Se 4p."], "structure": {"cell": {"a": 10.56, "c": 3.338}, "sites": [["Rh", "9b", 0.0869, 0.9131, 0], ["Se", "9b", 0.2191, 0.7809, 0.1355]], "relaxed_in": "r²SCAN", "starting_structure": "a calculated one from the Alexandria database"}, "values": {"filled_shells": {"Rh 4d": {"electrons_per_atom": 8.2, "centre_eV": -2.53, "lower_mark_eV": -5.4, "upper_mark_eV": -0.8}, "Se 4p": {"electrons_per_atom": 4.2, "centre_eV": -4.56, "lower_mark_eV": -6.4, "upper_mark_eV": -1.1}}, "states_at_the_fermi_level_per_eV_per_atom": 0.47, "mean_states_per_eV_per_atom_in_ranges_from_the_fermi_level": {"−1.5 to 0 eV": 1.05, "−0.3 to 0 eV": 0.63, "0 to 0.3 eV": 0.51, "0 to 1.5 eV": 0.42}, "shares_at_the_fermi_level_percent": {"Rh 4d": 66, "Se 4p": 27, "the rest": 7}, "states_at_the_fermi_level_per_eV_per_atom_of_its_element": {"Rh 4d": 0.62, "Se 4p": 0.26}}, "ground_state": {"method": "r²SCAN", "program": "our DFT code", "energy_above_hull_meV_per_atom": 58, "magnetic_order": "none"}, "notes_on_the_results": {"notes": ["Within 1.5 eV of the Fermi level the density of states, per eV and atom and averaged over about 0.1 eV, is highest (1.64) at the lower end of that range. Within 1.5 eV of the Fermi level it is lowest (0.35) at +0.50 eV."]}, "run_times": {"this_property": ["Our DFT code, r²SCAN single point with density of states (6 atoms, 11×11×11 k-mesh, 21×21×21 k-mesh for the density of states): 48 s on 16 vCPUs (AMD EPYC)."]}}